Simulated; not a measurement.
{"property": "binding of a point defect to a dislocation", "host": "GaP", "host_structure": "zinc-blende", "dislocation": "perfect 60° dislocation", "burgers_vector": "1/2⟨110⟩, 3.86 Å long", "line": "⟨110⟩", "glide_plane": "{111}", "core": "P core", "form": "glide set, with a 5/7 ring and a single period (rings as seen along the line)", "defect": "interstitial Zn", "series": ["Interstitials at the perfect 60° dislocation (P core) in GaP, by defect", "Interstitial Zn at the dislocations of GaP, by dislocation"], "definition": "The defect's energy in the perfect crystal less that at its best place found at the core, each over the same cell without it, so that a positive value means attraction. The defect is defined by the atoms added and removed, and may take any shape. The main value has the Fermi level at the middle of each method's own gap, and on each side the charge that HSE06 makes stable there, among those found. The cores' own bands keep their filling.", "cell": "A periodic cell of 576 atoms, 15.4 Å long along the line, has two straight dislocations of opposite sign. Each lies 19 Å from the nearest other, and the cell was strained to cancel its mean stress, except along the line. They were begun undissociated, and the cell is too small for widely split partials. The two cores are chemically unlike, and can carry opposite charges, which shifts each one's electrostatic potential. One dislocation takes the defect.", "method": "Plane-wave PAW DFT in our DFT code, at 0 K, with no vibrations or spin–orbit coupling. Every run has a cutoff of 330 eV (the middle of its fade, and below the program's default for many elements) and Gaussian smearing of 0.01 eV. r²SCAN relaxed the structures, at its own lattice. The values in HSE06 and a dielectric-dependent r²SCAN hybrid (10.7% exact exchange, which is 1/ε∞ in r²SCAN) are single points on those. Each supercell's energy follows our DFT code's search for lower electronic states, magnetic ones included. The reference is a perfect supercell of 576 atoms with the same length along the line. Forces are under 0.02 eV/Å, at the k-point (¼, ¼, ¼). Charged cells have Kumagai and Oba's correction, with r²SCAN's static permittivity (a mean of 11.4), and the two cells are aligned by the potential at the atoms farthest from the cores. A charge counts only where our own test finds its carriers bound to the defect, and not spread through the cell or along a core. A carrier that only a hybrid's own relaxation would trap is missed.", "search": "At the core the learned potential PET-MAD made 96 relaxations, from unlike hollows and other places and from random leaps. At each charge of the main search another learned potential relaxed 76 starts. In 128 more in all, the interstitial had changed places with a near atom. DFT relaxed 24 structures: the lowest of those, and at other charges its own lowest and some with a bond opened. The perfect crystal was searched likewise, with 10 in DFT.", "known_errors": "This kind of calculation missed its small check against measurements. In Si, r²SCAN binds neutral O 44% and neutral B 90% more strongly than measured, and neutral Au 53% more weakly, though measurements average over sites. A weaker check of sites, mostly against images of nitride alloys, passed with 9 of 10: in eight cases in GaN, AlN and diamond (four from one experiment) r²SCAN puts the solute on the observed side of the core, as its size alone would, and in GaN it picks the dislocation that gathers more Al, but not the one that gathers more Mg. Binding energies in other hosts, and the charge levels, are unchecked. In 15 repeats, a cell with 1.8 times the atoms changed r²SCAN's binding by 0.025 eV (3%) on average, and by up to 0.08 eV (20%) for a charged dopant in GaAs. In 5, a longer line changed it by 0.016 eV (1%) on average. In 29 random cases, two searches from different seeds, one twice as wide and neither with exchanges of atoms, gave main values within 0.05 eV in 25. For a vacancy and an interstitial in SiC they differed by 0.6 and 0.7 eV (19 and 66%). In 6 cases the energy at some charge differed by over 0.1 eV, so the other charges and the levels are less sure. On 67 bindings in 14 semiconductors, r²SCAN in VASP differed by 0.024 eV (2%) on average, and at most by 0.18 eV (43%), for Cu in InP. That leaves out five in which VASP ended in another spin state, and those in which it gave no value. In 58 tests of r²SCAN, PBEsol and RPBE on small cells, these settings gave forces within 0.5% of those at 600 eV with the default cores.", "charge": {"at_the_core": 0, "in_the_perfect_crystal": 2}, "binding_energy_eV": {"r²SCAN": 2.56, "HSE06": 2.33, "dielectric-dependent r²SCAN hybrid": 2.55}, "agreement": "All find attraction. They span 0.23 eV, or 9% of their mean size.", "by_charge": {"+2": {"r²SCAN at the core": "2 P at 2.20 Å, 0.0 μB", "r²SCAN in the perfect crystal": "4 P + 6 Ga at 2.40–2.85 Å, 0.0 μB", "binding_eV": {"r²SCAN": 2.1, "HSE06": 2.11}}, "+1": {"r²SCAN at the core": "3 P at 2.24–2.60 Å, 1.0 μB", "r²SCAN in the perfect crystal": "4 P + 6 Ga at 2.41–2.83 Å, 1.0 μB", "binding_eV": {"r²SCAN": 2.32, "HSE06": 2.34}}, "0": {"r²SCAN at the core": "3 P at 2.25–2.33 Å, 0.0 μB", "r²SCAN in the perfect crystal": "4 P + 1 Ga at 2.23–2.52 Å, 0.0 μB", "binding_eV": {"r²SCAN": 2.61, "HSE06": 2.62}}, "−2": {"r²SCAN at the core": "changes the other dislocation's bonds, probably by passing carriers to it", "r²SCAN in the perfect crystal": "leaves electrons in a band"}}, "charge_levels": {"about": "Transitions between the charges that count, in eV above the perfect crystal's valence edge, so with no shallow, hydrogen-like ones. HSE06 has only the charges that r²SCAN makes stable, or nearly so, in or near its gap, at the core or in the crystal. The core's are given only within the window in which the clean core stays neutral, as judged by the clean array's bands and by opening or forming a bond to trap two carriers, with like trials of one. Here it's narrowed by a deeper trap, which separate runs found by relaxing a guest's charged form without the guest.", "r²SCAN": {"crystal's_gap": 1.85, "in_the_perfect_crystal": {"+2/0": 0.95}, "window": [0.46, 1.11], "at_the_core": {"+2/0": 0.7}, "binding_eV_with_the_Fermi_level_at_the_window's_ends": [2.1, 2.61]}, "HSE06": {"crystal's_gap": 2.23, "in_the_perfect_crystal": {"+2/0": 1.26}, "window": [0.76, 1.51], "at_the_core": {"+2/0": 1.01}, "binding_eV_with_the_Fermi_level_at_the_window's_ends": [2.11, 2.62]}}, "by_place": {"about": "r²SCAN's binding at each unlike place that it relaxed, with the charge +2 there and in the perfect crystal.", "columns": ["x from the core's middle (Å)", "y", "the clean site's volume (% over the crystal's)", "nearest atoms", "binding (eV)"], "rows": [[0.5, 0.0, 0.0, "2 P at 2.20 Å", 2.1], [0.9, -0.2, 0.1, "3 P + 1 Ga at 2.21–2.68 Å", 1.83], [-2.6, -0.2, -3.5, "2 P + 1 Ga at 2.19–2.58 Å", 1.49]]}, "structures_in_r²SCAN": {"about": "Of the main states. Atoms are given in Å from the guest, with z along the line, and at the core y normal to {111}. The crystal's nearest neighbours are 2.36 Å apart. An interstitial's clean site is the six nearest atoms of the clean cell. A Löwdin charge depends on its basis, and suits only a comparison of the two places.", "clean_core": {"period_ang": 3.86, "in_7.71_ang_of_line": {"rings_of_3_4_5_or_7_atoms": {"5": 2, "7": 6}, "atoms_without_their_four_usual_neighbours": {"P bonded to 2 Ga and 1 P": 2, "P bonded to 3 Ga and 1 P": 2}}, "shortest_and_longest_bonds_ang": {"Ga–P": [2.29, 2.52], "P–P": [2.21, 2.21]}, "least_and_greatest_bond_angle_deg": [85, 137]}, "at_the_core": {"ang_from_the_core's_middle": 0.3, "side": "level with its middle", "clean_site's_Voronoi_volume_percent_over_the_crystal's": 0.2, "electron's_potential_energy_at_the_clean_site_over_the_far_atoms'_eV": 0.2, "nearest_atoms": "3 P at 2.25–2.33 Å", "host_atoms_that_moved_over_0.3_bonds": 2, "Lowdin_charge_e": 1.25, "moment_added_to_the_cell_muB": 0.0, "atoms": ["Zn 0.00 0.00 0.00", "P 0.53 -0.18 -2.17", "P 0.93 -0.02 2.06", "P -2.20 -0.09 0.77", "Ga -2.59 0.90 -1.25", "Ga -1.17 0.93 2.62", "Ga -2.12 -2.39 0.48", "Ga 1.05 -2.47 -1.84", "Ga 2.86 0.93 1.39", "Ga 1.08 -2.34 2.11", "P -1.49 -0.14 -3.06", "P -1.65 3.16 -1.12", "P -1.08 -3.27 -1.48", "P 2.13 -3.11 0.12", "Ga 2.58 0.87 -2.63", "P 3.78 0.09 -0.59", "P 2.15 3.23 1.06", "Ga 0.82 3.88 -0.93", "P -1.04 -3.19 2.34"]}, "in_the_perfect_crystal": {"nearest_atoms": "4 P + 6 Ga at 2.40–2.85 Å", "host_atoms_that_moved_over_0.3_bonds": 0, "Lowdin_charge_e": 1.44, "moment_added_to_the_cell_muB": 0.0, "charge_correction_eV": 0.26, "atoms": ["Zn 0.00 0.00 0.00", "P 2.26 0.80 0.00", "P 0.00 -2.40 0.00", "P -1.14 0.80 -1.96", "P -1.14 0.80 1.96", "Ga 1.16 1.64 -2.01", "Ga 2.32 -1.64 0.00", "Ga 1.16 1.65 2.01", "Ga -1.17 -1.64 -2.01", "Ga -1.17 -1.64 2.01", "Ga -2.33 1.65 0.00"]}}, "run_times": ["r²SCAN relaxation of the host alone in the dipole's cell, with a search for lower electronic states, in our DFT code (576 atoms): 45 s on one H100.", "a search of a defect's sites and shapes, with the learned potential PET-MAD, 2 runs (576 atoms): 224 to 506 s each on 16 vCPUs (Intel Xeon).", "r²SCAN relaxation of the defect in the dipole's cell, with a search for lower electronic states, in our DFT code, 24 runs (577 atoms): 44 to 133 s each on one H100.", "relaxations with a learned potential, and not DFT, 13 runs (577 atoms): 4 to 33 s each on one shared H100.", "r²SCAN relaxation of the host after the guest has left, in the dipole's cell, with a search for lower electronic states, in our DFT code, 6 runs (576 atoms): 46 to 64 s each on one H100.", "HSE06 single point of the defect in the dipole's cell, with a search for lower electronic states, in our DFT code, 3 runs (577 atoms): 87 to 102 s each on one H100.", "HSE06 single point of the host alone in the dipole's cell, with a search for lower electronic states, in our DFT code (576 atoms): 85 s on one H100.", "r²SCAN relaxation of carriers that the clean core traps, in the dipole's cell, with a search for lower electronic states, in our DFT code, 8 runs (576 atoms): 46 to 149 s each on one H100.", "HSE06 single point of carriers that the clean core traps, in the dipole's cell, with a search for lower electronic states, in our DFT code, 2 runs (576 atoms): 87 to 97 s each on one H100.", "dielectric-dependent r²SCAN hybrid single point of the defect in the dipole's cell, with a search for lower electronic states, in our DFT code (577 atoms): 120 s on one H100.", "dielectric-dependent r²SCAN hybrid single point of the host alone in the dipole's cell, with a search for lower electronic states, in our DFT code (576 atoms): 116 s on one H100.", "r²SCAN relaxation of the host alone in the perfect supercell, with a search for lower electronic states, in our DFT code (576 atoms): 35 s on one H200.", "r²SCAN relaxation of the defect in the perfect supercell, with a search for lower electronic states, in our DFT code, 10 runs (577 atoms): 41 to 66 s each on one H100.", "HSE06 single point of the defect in the perfect supercell, with a search for lower electronic states, in our DFT code, 3 runs (577 atoms): 89 to 97 s each on one H100.", "HSE06 single point of the host alone in the perfect supercell, with a search for lower electronic states, in our DFT code (576 atoms): 79 s on one H200.", "dielectric-dependent r²SCAN hybrid single point of the defect in the perfect supercell, with a search for lower electronic states, in our DFT code (577 atoms): 120 s on one H100.", "dielectric-dependent r²SCAN hybrid single point of the host alone in the perfect supercell, with a search for lower electronic states, in our DFT code (576 atoms): 112 s on one H200."]}